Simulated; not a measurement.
{"material": "β-AlIn₀.₂₅Ga₀.₇₅O₃/β-Al₁.₂₅Ga₀.₇₅O₃ on β-Al₁.₂₅Ga₀.₇₅O₃(010)", "family": "junctions of β-Ga₂O₃'s alloys", "design": {"substrate": "beta-Al1.25Ga0.75O3", "face": "010", "first": "beta-AlIn0.25Ga0.75O3", "second": "beta-Al1.25Ga0.75O3"}, "junction": "β-AlIn₀.₂₅Ga₀.₇₅O₃/β-Al₁.₂₅Ga₀.₇₅O₃ on β-Al₁.₂₅Ga₀.₇₅O₃(010)", "structure": "β-gallia", "substrate": "β-Al₁.₂₅Ga₀.₇₅O₃", "face": "(010)", "method": {"program": "dft", "version": "0.2.0 for most permittivities and relaxations of superlattices", "settings": "PAW at 520 eV. Each layer is relaxed in r²SCAN as a strained bulk crystal. Its band edges are those of a dielectric-dependent hybrid, which is PBE0 with its share of exact exchange set once to the inverse of the layer's electronic permittivity in r²SCAN. r²SCAN adds the shifts from a finer k-mesh and from spin–orbit coupling. The potentials at the atoms of an r²SCAN superlattice line up the two layers, whose middles are held while the interfaces relax, and the barriers are the mean of its two interfaces'."}, "check_against_measurements": {"summary": "The barrier for electrons was compared with 10 measured junctions of β-(Al,Ga)₂O₃ on β-Ga₂O₃ (Bhuiyan et al., 2020, 2021 and 2023; Wakabayashi et al., 2018), each a valence offset from photoemission plus measured gaps, with up to 52% Al, which was rounded to eighths. Its mean error was 0.07 eV in a value and 0.12 eV in a change between two junctions, but nine of the ten come from one laboratory and are uncertain by 0.15 to 0.2 eV, and four are on (100), which isn't offered here since its calculated value depends by up to 0.2 eV on where the alloy's cell is cut. The barrier for holes, on which the type of alignment rests, failed its check, and the face's effect, alloys with In or more Al, other substrates and the gaps are unchecked.", "properties": {"barrier for electrons": {"bar": "met", "least_change_taken_as_resolved": "0.2 eV"}}, "failed": {"barrier for holes": "an error in a change of 0.133 eV, against a bar of 0.06 and 0.125 for predicting no change"}}, "warnings": "An alloy is one small ordered cell, the interfaces are undoped, and the atoms don't vibrate. Whether a layer could be grown, or would relax its strain, separate or take another structure, is untested.", "definitions": "The barrier for electrons is the second layer's conduction edge less the first's, and that for holes is the first's valence edge less the second's. Of the four methods, the last is the result, and the only one that the check against measurements speaks of. The substrate only sets the lattice in the plane. Strain is positive under tension, against a lattice that in an alloy is interpolated linearly between calculated ones.", "barriers_from_the_first_layer_into_the_second_eV": {"r²SCAN": {"electrons": 0.722, "holes": -0.14}, "HSE06": {"electrons": 0.731, "holes": -0.111}, "dielectric-dependent hybrid": {"electrons": 0.79, "holes": -0.013}, "that hybrid with spin–orbit coupling": {"electrons": 0.789, "holes": -0.013}}, "calculated_alignment": "between straddling and staggered, as one barrier is under 0.1 eV", "layers": [{"material": "β-AlIn₀.₂₅Ga₀.₇₅O₃", "is_an_ordered_model_of_an_alloy": true, "strains_along_the_cell_vectors_in_the_plane_percent": [-1.34, -1.95], "principal_strains_in_the_plane_percent": [-2.3, -1.19], "strain_along_the_growth_percent": 0.78, "mean_bonds_A": {"In–O": 2.112, "Al–O": 1.936, "Ga–O in tetrahedra": 1.826, "Al–O in tetrahedra": 1.782}, "electronic_permittivity_r2scan": 3.38, "share_of_exact_exchange": 0.296, "orbitals_of_the_edges_r2scan": {"valence": {"O 2p": 0.983, "Ga 3d": 0.007}, "conduction": {"O 2s": 0.292, "O 2p": 0.095, "In 5s": 0.154, "Al 3s": 0.134, "Al 3p": 0.008, "Ga 4s": 0.301, "Ga 4p": 0.01}}, "gap_eV": {"r²SCAN": 3.653, "HSE06": 4.758, "dielectric-dependent hybrid": 5.96, "that hybrid with spin–orbit coupling": 5.961}, "structure_before_relaxing_A": {"symbols": ["O", "O", "O", "O", "O", "O", "O", "O", "O", "O", "O", "O", "In", "Al", "Al", "Al", "Ga", "Al", "Ga", "Ga"], "cell": [[5.69, 0.0, 0.0], [-2.888699, 11.621361, 0.0], [0.0, 0.0, 3.053178]], "positions": [[0.149265, 1.917525, 0.0], [2.703725, 2.010496, 0.0], [0.029535, 5.764195, 0.0], [2.771766, 5.857166, 0.0], [0.097576, 9.610866, 0.0], [2.652036, 9.703837, 0.0], [4.216115, 0.046485, 1.526589], [1.541925, 3.800185, 1.526589], [4.096386, 3.893156, 1.526589], [-1.295085, 7.728205, 1.526589], [1.259375, 7.821176, 1.526589], [-1.414815, 11.574876, 1.526589], [2.921182, 3.951263, 0.0], [-0.119882, 7.670099, 0.0], [1.324468, 1.859418, 1.526589], [1.476833, 9.761944, 1.526589], [4.263567, 1.045923, 0.0], [-1.462266, 10.575439, 0.0], [-0.017917, 4.764758, 1.526589], [2.819217, 6.856603, 1.526589]]}, "structure_after_relaxing_A": {"symbols": ["O", "O", "O", "O", "O", "O", "O", "O", "O", "O", "O", "O", "In", "Al", "Al", "Al", "Ga", "Al", "Ga", "Ga"], "cell": [[5.69, 0.0, 0.0], [-2.888699, 11.621361, 0.0], [0.0, 0.0, 3.044647]], "positions": [[0.169088, 1.750039, 0.0], [2.602115, 1.813889, 0.0], [0.066145, 5.913443, 0.0], [2.804239, 6.047815, 0.0], [0.075642, 9.650539, 0.0], [2.629122, 9.720775, 0.0], [4.198918, -0.044967, 1.522324], [1.427848, 3.675593, 1.522324], [4.292768, 3.805193, 1.522324], [-1.20074, 7.819875, 1.522324], [1.229701, 7.931516, 1.522324], [-1.474154, 11.460365, 1.522324], [2.913801, 3.956849, 0.0], [-0.081755, 7.773758, 0.0], [1.269826, 1.702114, 1.522324], [1.456858, 9.787756, 1.522324], [4.232985, 0.95682, 0.0], [-1.49043, 10.54619, 0.0], [0.037895, 4.883438, 1.522324], [2.853135, 7.062616, 1.522324]]}}, {"material": "β-Al₁.₂₅Ga₀.₇₅O₃", "is_an_ordered_model_of_an_alloy": true, "strains_along_the_cell_vectors_in_the_plane_percent": [0.0, 0.0], "principal_strains_in_the_plane_percent": [0.0, 0.0], "strain_along_the_growth_percent": -0.57, "mean_bonds_A": {"Al–O": 1.927, "Al–O in tetrahedra": 1.781, "Ga–O in tetrahedra": 1.835}, "electronic_permittivity_r2scan": 3.24, "share_of_exact_exchange": 0.308, "orbitals_of_the_edges_r2scan": {"valence": {"O 2p": 0.981, "Al 3p": 0.006, "Ga 4p": 0.006}, "conduction": {"O 2s": 0.307, "O 2p": 0.067, "Al 3s": 0.23, "Al 3p": 0.005, "Ga 4s": 0.38, "Ga 4p": 0.01}}, "gap_eV": {"r²SCAN": 4.235, "HSE06": 5.377, "dielectric-dependent hybrid": 6.737, "that hybrid with spin–orbit coupling": 6.737}, "structure_before_relaxing_A": {"symbols": ["O", "O", "O", "O", "O", "O", "O", "O", "O", "O", "O", "O", "Al", "Al", "Al", "Al", "Al", "Ga", "Ga", "Ga"], "cell": [[5.69, 0.0, 0.0], [-2.888699, 11.621361, 0.0], [0.0, 0.0, 2.958]], "positions": [[0.149265, 1.917525, 0.0], [2.703725, 2.010496, 0.0], [0.029535, 5.764195, 0.0], [2.771766, 5.857166, 0.0], [0.097576, 9.610866, 0.0], [2.652036, 9.703837, 0.0], [4.216115, 0.046485, 1.479], [1.541925, 3.800185, 1.479], [4.096386, 3.893156, 1.479], [-1.295085, 7.728205, 1.479], [1.259375, 7.821176, 1.479], [-1.414815, 11.574876, 1.479], [2.921182, 3.951263, 0.0], [-0.119882, 7.670099, 0.0], [1.324468, 1.859418, 1.479], [1.476833, 9.761944, 1.479], [4.263567, 1.045923, 0.0], [-1.462266, 10.575439, 0.0], [-0.017917, 4.764758, 1.479], [2.819217, 6.856603, 1.479]]}, "structure_after_relaxing_A": {"symbols": ["O", "O", "O", "O", "O", "O", "O", "O", "O", "O", "O", "O", "Al", "Al", "Al", "Al", "Al", "Ga", "Ga", "Ga"], "cell": [[5.69, 0.0, 0.0], [-2.888699, 11.621361, 0.0], [0.0, 0.0, 2.941221]], "positions": [[0.150549, 1.861105, 0.0], [2.727478, 1.99908, 0.0], [0.030215, 5.834666, 0.0], [2.775337, 5.778003, 0.0], [0.118045, 9.607314, 0.0], [2.59778, 9.730571, 0.0], [4.224219, 0.06163, 1.47061], [1.553228, 3.747979, 1.47061], [4.06484, 3.881593, 1.47061], [-1.25871, 7.746146, 1.47061], [1.246968, 7.859788, 1.47061], [-1.407403, 11.629872, 1.47061], [2.903118, 3.918399, 0.0], [-0.085425, 7.684966, 0.0], [1.33373, 1.841917, 1.47061], [1.442617, 9.802208, 1.47061], [4.267083, 1.048556, 0.0], [-1.47638, 10.563052, 0.0], [-0.021766, 4.75101, 1.47061], [2.827485, 6.865759, 1.47061]]}}], "superlattice": {"thicknesses_A": {"β-Al₁.₂₅Ga₀.₇₅O₃": 10.3, "β-AlIn₀.₂₅Ga₀.₇₅O₃": 10.7}, "atoms_held": [2, 5, 9, 12, 16, 19, 22, 25, 29, 32, 36, 39, 44, 47, 50, 53, 58, 61, 64, 67, 71, 74, 78, 81, 85, 88, 93, 96, 100, 103, 107, 110, 113, 116, 121, 124, 127, 130, 135, 138], "structure_before_relaxing_A": {"symbols": ["O", "O", "O", "O", "O", "O", "O", "O", "O", "O", "O", "O", "O", "O", "O", "O", "O", "O", "O", "O", "O", "O", "O", "O", "O", "O", "O", "O", "O", "O", "O", "O", "O", "O", "O", "O", "O", "O", "O", "O", "O", "O", "Al", "Al", "Al", "Al", "Al", "Al", "Al", "Al", "Al", "Al", "Al", "Al", "Al", "Al", "Al", "Al", "Al", "Al", "Ga", "Ga", "Ga", "Ga", "Ga", "Ga", "Ga", "Ga", "Ga", "Ga", "O", "O", "O", "O", "O", "O", "O", "O", "O", "O", "O", "O", "O", "O", "O", "O", "O", "O", "O", "O", "O", "O", "O", "O", "O", "O", "O", "O", "O", "O", "O", "O", "O", "O", "O", "O", "O", "O", "O", "O", "O", "O", "In", "In", "In", "Al", "Al", "Al", "Al", "Al", "Al", "Al", "Al", "Al", "Al", "Al", "Ga", "Ga", "Ga", "Al", "Al", "Al", "Al", "Ga", "Ga", "Ga", "Ga", "Ga", "Ga", "Ga"], "cell": [[5.69, 0.0, 0.0], [-2.888699, 11.621361, 0.0], [0.0, 0.0, 20.950538]], "positions": [[0.150549, 1.861105, 0.0], [0.150549, 1.861105, 2.941221], [0.150549, 1.861105, 5.882442], [0.150549, 1.861105, 8.823663], [2.727478, 1.99908, 2.941221], [2.727478, 1.99908, 5.882442], [2.727478, 1.99908, 8.823663], [0.030215, 5.834666, 0.0], [0.030215, 5.834666, 2.941221], [0.030215, 5.834666, 5.882442], [0.030215, 5.834666, 8.823663], [2.775337, 5.778003, 2.941221], [2.775337, 5.778003, 5.882442], [2.775337, 5.778003, 8.823663], [0.118045, 9.607314, 0.0], [0.118045, 9.607314, 2.941221], [0.118045, 9.607314, 5.882442], [0.118045, 9.607314, 8.823663], [2.59778, 9.730571, 2.941221], [2.59778, 9.730571, 5.882442], [2.59778, 9.730571, 8.823663], [4.224219, 0.06163, 1.47061], [4.224219, 0.06163, 4.411831], [4.224219, 0.06163, 7.353052], [1.553228, 3.747979, 1.47061], [1.553228, 3.747979, 4.411831], [1.553228, 3.747979, 7.353052], [1.553228, 3.747979, 10.294273], [4.06484, 3.881593, 1.47061], [4.06484, 3.881593, 4.411831], [4.06484, 3.881593, 7.353052], [-1.25871, 7.746146, 1.47061], [-1.25871, 7.746146, 4.411831], [-1.25871, 7.746146, 7.353052], [-1.25871, 7.746146, 10.294273], [1.246968, 7.859788, 1.47061], [1.246968, 7.859788, 4.411831], [1.246968, 7.859788, 7.353052], [1.481296, 0.008511, 1.47061], [1.481296, 0.008511, 4.411831], [1.481296, 0.008511, 7.353052], [1.481296, 0.008511, 10.294273], [2.903118, 3.918399, 0.0], [2.903118, 3.918399, 2.941221], [2.903118, 3.918399, 5.882442], [2.903118, 3.918399, 8.823663], [-0.085425, 7.684966, 2.941221], [-0.085425, 7.684966, 5.882442], [-0.085425, 7.684966, 8.823663], [1.33373, 1.841917, 1.47061], [1.33373, 1.841917, 4.411831], [1.33373, 1.841917, 7.353052], [1.442617, 9.802208, 1.47061], [1.442617, 9.802208, 4.411831], [1.442617, 9.802208, 7.353052], [1.442617, 9.802208, 10.294273], [4.267083, 1.048556, 0.0], [4.267083, 1.048556, 2.941221], [4.267083, 1.048556, 5.882442], [4.267083, 1.048556, 8.823663], [-1.47638, 10.563052, 2.941221], [-1.47638, 10.563052, 5.882442], [-1.47638, 10.563052, 8.823663], [-0.021766, 4.75101, 1.47061], [-0.021766, 4.75101, 4.411831], [-0.021766, 4.75101, 7.353052], [2.827485, 6.865759, 1.47061], [2.827485, 6.865759, 4.411831], [2.827485, 6.865759, 7.353052], [2.827485, 6.865759, 10.294273], [0.169088, 1.750039, 11.816597], [0.169088, 1.750039, 14.861244], [0.169088, 1.750039, 17.905891], [2.602115, 1.813889, 11.816597], [2.602115, 1.813889, 14.861244], [2.602115, 1.813889, 17.905891], [2.602115, 1.813889, -0.0], [0.066145, 5.913443, 11.816597], [0.066145, 5.913443, 14.861244], [0.066145, 5.913443, 17.905891], [2.804239, 6.047815, 11.816597], [2.804239, 6.047815, 14.861244], [2.804239, 6.047815, 17.905891], [2.804239, 6.047815, -0.0], [0.075642, 9.650539, 11.816597], [0.075642, 9.650539, 14.861244], [0.075642, 9.650539, 17.905891], [2.629122, 9.720775, 11.816597], [2.629122, 9.720775, 14.861244], [2.629122, 9.720775, 17.905891], [2.629122, 9.720775, -0.0], [1.310219, 11.576394, 10.294274], [1.310219, 11.576394, 13.338921], [1.310219, 11.576394, 16.383568], [1.310219, 11.576394, 19.428215], [1.427848, 3.675593, 13.338921], [1.427848, 3.675593, 16.383568], [1.427848, 3.675593, 19.428215], [4.292768, 3.805193, 10.294274], [4.292768, 3.805193, 13.338921], [4.292768, 3.805193, 16.383568], [4.292768, 3.805193, 19.428215], [-1.20074, 7.819875, 13.338921], [-1.20074, 7.819875, 16.383568], [-1.20074, 7.819875, 19.428215], [1.229701, 7.931516, 10.294274], [1.229701, 7.931516, 13.338921], [1.229701, 7.931516, 16.383568], [1.229701, 7.931516, 19.428215], [-1.474154, 11.460365, 13.338921], [-1.474154, 11.460365, 16.383568], [-1.474154, 11.460365, 19.428215], [2.913801, 3.956849, 11.816597], [2.913801, 3.956849, 14.861244], [2.913801, 3.956849, 17.905891], [-0.081755, 7.773758, 11.816597], [-0.081755, 7.773758, 14.861244], [-0.081755, 7.773758, 17.905891], [-0.081755, 7.773758, -0.0], [1.269826, 1.702114, 10.294274], [1.269826, 1.702114, 13.338921], [1.269826, 1.702114, 16.383568], [1.269826, 1.702114, 19.428215], [1.456858, 9.787756, 13.338921], [1.456858, 9.787756, 16.383568], [1.456858, 9.787756, 19.428215], [4.232985, 0.95682, 11.816597], [4.232985, 0.95682, 14.861244], [4.232985, 0.95682, 17.905891], [-1.49043, 10.54619, 11.816597], [-1.49043, 10.54619, 14.861244], [-1.49043, 10.54619, 17.905891], [-1.49043, 10.54619, -0.0], [0.037895, 4.883438, 10.294274], [0.037895, 4.883438, 13.338921], [0.037895, 4.883438, 16.383568], [0.037895, 4.883438, 19.428215], [2.853135, 7.062616, 13.338921], [2.853135, 7.062616, 16.383568], [2.853135, 7.062616, 19.428215]]}, "structure_after_relaxing_A": {"symbols": ["O", "O", "O", "O", "O", "O", "O", "O", "O", "O", "O", "O", "O", "O", "O", "O", "O", "O", "O", "O", "O", "O", "O", "O", "O", "O", "O", "O", "O", "O", "O", "O", "O", "O", "O", "O", "O", "O", "O", "O", "O", "O", "Al", "Al", "Al", "Al", "Al", "Al", "Al", "Al", "Al", "Al", "Al", "Al", "Al", "Al", "Al", "Al", "Al", "Al", "Ga", "Ga", "Ga", "Ga", "Ga", "Ga", "Ga", "Ga", "Ga", "Ga", "O", "O", "O", "O", "O", "O", "O", "O", "O", "O", "O", "O", "O", "O", "O", "O", "O", "O", "O", "O", "O", "O", "O", "O", "O", "O", "O", "O", "O", "O", "O", "O", "O", "O", "O", "O", "O", "O", "O", "O", "O", "O", "In", "In", "In", "Al", "Al", "Al", "Al", "Al", "Al", "Al", "Al", "Al", "Al", "Al", "Ga", "Ga", "Ga", "Al", "Al", "Al", "Al", "Ga", "Ga", "Ga", "Ga", "Ga", "Ga", "Ga"], "cell": [[5.69, 0.0, 0.0], [-2.888699, 11.621361, 0.0], [0.0, 0.0, 20.950538]], "positions": [[0.154891, 1.78328, -0.034513], [0.161973, 1.832031, 2.920202], [0.150549, 1.861105, 5.882442], [0.159108, 1.786663, 8.831778], [2.726653, 1.988571, 2.925766], [2.727478, 1.99908, 5.882442], [2.722386, 1.967074, 8.824936], [0.047209, 5.880588, -0.013203], [0.029378, 5.835098, 2.933233], [0.030215, 5.834666, 5.882442], [0.052729, 5.879628, 8.813508], [2.765245, 5.782258, 2.929193], [2.775337, 5.778003, 5.882442], [2.779086, 5.799364, 8.859833], [0.068172, 9.631429, -0.019001], [0.114599, 9.606982, 2.935584], [0.118045, 9.607314, 5.882442], [0.116309, 9.60852, 8.819552], [2.596313, 9.741846, 2.930309], [2.59778, 9.730571, 5.882442], [2.598588, 9.700746, 8.840657], [4.214555, 0.054456, 1.468006], [4.224219, 0.06163, 4.411831], [4.225126, 0.051976, 7.340162], [1.541671, 3.736851, 1.458015], [1.553228, 3.747979, 4.411831], [1.548879, 3.743514, 7.348232], [1.503039, 3.709674, 10.174908], [4.057089, 3.894272, 1.482971], [4.06484, 3.881593, 4.411831], [4.065841, 3.888942, 7.326702], [-1.266359, 7.741754, 1.456672], [-1.25871, 7.746146, 4.411831], [-1.262886, 7.74581, 7.352109], [-1.235463, 7.780613, 10.311467], [1.248302, 7.877477, 1.441693], [1.246968, 7.859788, 4.411831], [1.247981, 7.862466, 7.353067], [1.475141, -0.051173, 1.372826], [1.481296, 0.008511, 4.411831], [1.481778, -0.01425, 7.374229], [1.440096, -0.077045, 10.405162], [2.888492, 3.907317, 0.029047], [2.897241, 3.916321, 2.944381], [2.903118, 3.918399, 5.882442], [2.894399, 3.909014, 8.770908], [-0.092462, 7.692689, 2.933557], [-0.085425, 7.684966, 5.882442], [-0.088028, 7.716986, 8.820368], [1.33408, 1.799818, 1.438727], [1.33373, 1.841917, 4.411831], [1.332734, 1.817033, 7.360459], [1.450635, 9.8066, 1.439947], [1.442617, 9.802208, 4.411831], [1.445155, 9.799803, 7.358083], [1.445241, 9.790896, 10.333937], [4.256007, 1.022432, -0.011253], [4.268388, 1.03705, 2.936616], [4.267083, 1.048556, 5.882442], [4.259159, 1.026928, 8.811802], [-1.47501, 10.577752, 2.909788], [-1.47638, 10.563052, 5.882442], [-1.483456, 10.555493, 8.868374], [-0.027086, 4.766647, 1.447276], [-0.021766, 4.75101, 4.411831], [-0.022823, 4.763695, 7.361701], [2.818831, 6.860931, 1.446783], [2.827485, 6.865759, 4.411831], [2.824827, 6.864631, 7.359299], [2.83524, 6.957966, 10.293384], [0.159551, 1.825557, 11.820297], [0.169088, 1.750039, 14.861244], [0.163917, 1.792033, 17.918422], [2.615566, 1.839416, 11.832812], [2.602115, 1.813889, 14.861244], [2.611217, 1.822017, 17.90299], [2.719575, 1.965587, -0.026929], [0.03411, 5.86201, 11.804089], [0.066145, 5.913443, 14.861244], [0.03457, 5.865385, 17.935987], [2.783376, 6.023825, 11.857282], [2.804239, 6.047815, 14.861244], [2.781399, 6.019957, 17.876405], [2.771127, 5.799206, -0.059225], [0.072018, 9.643704, 11.806762], [0.075642, 9.650539, 14.861244], [0.069926, 9.642346, 17.929189], [2.623158, 9.747549, 11.832072], [2.629122, 9.720775, 14.861244], [2.61684, 9.757139, 17.908419], [2.6309, 9.754982, -0.038336], [1.317017, 11.622335, 10.243015], [1.309663, 11.58218, 13.32815], [1.310219, 11.576394, 16.383568], [1.307712, 11.625489, 19.498928], [1.446679, 3.68228, 13.323089], [1.427848, 3.675593, 16.383568], [1.496783, 3.701828, 19.559406], [4.178139, 3.848881, 10.102904], [4.290086, 3.801657, 13.326181], [4.292768, 3.805193, 16.383568], [4.164478, 3.856759, 19.630902], [-1.200297, 7.821675, 13.336547], [-1.20074, 7.819875, 16.383568], [-1.239797, 7.776117, 19.42921], [1.234965, 7.894548, 10.331965], [1.225588, 7.93045, 13.338872], [1.229701, 7.931516, 16.383568], [1.237862, 7.906209, 19.424466], [-1.474327, 11.478242, 13.356481], [-1.474154, 11.460365, 16.383568], [-1.450954, 11.500805, 19.397028], [2.945684, 3.957927, 11.767876], [2.913801, 3.956849, 14.861244], [2.935851, 3.944879, 17.953885], [-0.086702, 7.739375, 11.810996], [-0.081755, 7.773758, 14.861244], [-0.091293, 7.744743, 17.925657], [-0.095323, 7.726298, -0.019311], [1.301485, 1.770687, 10.316026], [1.276705, 1.72814, 13.343367], [1.269826, 1.702114, 16.383568], [1.299379, 1.748749, 19.433853], [1.454213, 9.788347, 13.344101], [1.456858, 9.787756, 16.383568], [1.452138, 9.796965, 19.423175], [4.247246, 0.963835, 11.801991], [4.232985, 0.95682, 14.861244], [4.243844, 0.943853, 17.926664], [-1.4872, 10.548559, 11.858722], [-1.49043, 10.54619, 14.861244], [-1.488716, 10.551305, 17.899963], [-1.483332, 10.55493, -0.065606], [0.015532, 4.809778, 10.285779], [0.044825, 4.868998, 13.346765], [0.037895, 4.883438, 16.383568], [0.010621, 4.809716, 19.461072], [2.852193, 7.063771, 13.347851], [2.853135, 7.062616, 16.383568], [2.830948, 6.946758, 19.448479]]}}, "run_times": ["r²SCAN relaxation of a strained layer in the DFT code, 2 runs (20 atoms): 28 to 49 s each on 16 vCPUs (AMD EPYC).", "r²SCAN bands and permittivity of a strained layer in the DFT code, 2 runs (20 atoms): 79 to 115 s each on 16 vCPUs (AMD EPYC, Intel Xeon).", "r²SCAN, HSE06, dielectric-dependent hybrid and spin–orbit levels of a strained layer in the DFT code, 2 runs (20 atoms): 62 to 102 s each on 16 vCPUs (AMD EPYC).", "r²SCAN relaxation of the superlattice (140 atoms): 81 s on 16 vCPUs (AMD EPYC)."]}